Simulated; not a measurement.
{"formula": "CsTl2AgBr4", "space_group": "Cmcm", "property": "effective masses", "method": {"name": "r²SCAN+rVV10 without spin–orbit coupling or phonons, as the bare bands' conductivity masses, averaged over each edge's carriers at 300 K", "program": "The DFT code and BoltzTraP2 26.3.1", "known_error": "Without spin–orbit coupling, masses in compounds of Tl, Pb, Bi, Po or At can be far off, and in our tests on two lead chalcogenides were about four times the measured ones or more."}, "notes": ["A carrier's mass is the harmonic mean over directions.", "The distance to the next band is the least at one k-point, among the states within 0.1 eV of the edge.", "Spin–orbit coupling on its heavy atoms can change the masses markedly.", "Coordinates of k are in the reciprocal axes of the conventional cell.", "The remaining notes are on the crystal's structure and ground state.", "r²SCAN+rVV10 puts Cu's and Ag's filled d levels too high, so such a compound's gap is typically 1 to 2 eV too narrow, and can close.", "With spin–orbit coupling a gap in r²SCAN+rVV10 is usually too narrow, so it needn't be nearer the real one than the gap without."], "values": {"electron_mass_mₑ": 0.77, "electron_masses_by_direction_mₑ": {"along c": 0.45, "along a": 0.6, "along b": 31}, "electron_density_of_states_mass_mₑ": 1.7, "effective_density_of_conduction_states_at_300_K_per_cm3": 5.4e+19, "conduction_bottom_at": "near k = (0, 0.5, 0)", "distance_to_the_next_conduction_band_eV": 0.3, "hole_mass_mₑ": 0.98, "hole_masses_by_direction_mₑ": {"along c": 0.71, "along a": 0.88, "along b": 1.9}, "hole_density_of_states_mass_mₑ": 1.0, "effective_density_of_valence_states_at_300_K_per_cm3": 2.6e+19, "valence_top_at": "zone-boundary point k = (0, 1, 0)", "distance_to_the_next_valence_band_eV": 0.13}, "structure": {"cell": {"a": 4.581, "b": 15.794, "c": 16.082}, "sites": [["Cs", "4c", 0, 0.1078, 0.25], ["Tl", "8f", 0, 0.3676, 0.0523], ["Ag", "4c", 0, 0.8395, 0.25], ["Br", "4a", 0, 0, 0], ["Br", "4c", 0, 0.4321, 0.25], ["Br", "8f", 0, 0.2719, 0.6232]], "relaxed_in": "r²SCAN+rVV10", "starting_structure": "a calculated one from the Alexandria database"}, "ground_state": {"method": "r²SCAN+rVV10", "program": "dft", "energy_above_hull_meV_per_atom": 41, "magnetic_order": "none"}, "run_times": {"this_property": ["r²SCAN+rVV10 single point with band energies, 6 runs (16 atoms, 20 k-points): from 8 s (bands at 28 k-points) to 67 s (bands at 320 k-points) on 16 vCPUs, summing to 3.1 min.", "r²SCAN+rVV10 single point with band energies (16 atoms, 20 k-points, bands at 1 k-point): 12 s on 4 vCPUs (AMD EPYC).", "BoltzTraP2, band interpolation and Boltzmann transport (16 atoms, 4 bands, 633 irreducible k-points): 8 s on 4 vCPUs (Intel Xeon).", "Together these used 51 vCPU-minutes."]}}